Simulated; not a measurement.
{"formula": "Ba4OF6", "space_group": "P4_2/nmc", "property": "lattice thermal conductivity", "of": {"temperature_K": 600}, "method": {"name": "the phonons' Boltzmann equation with three-phonon, four-phonon and isotope scattering, and wave-like tunnelling between branches, on forces from r²SCAN", "program": "The DFT code, phono3py 4.13 and FourPhonon 1.3, with our own scripts for the force constants", "known_error": "In our tests near 300 K, some in PBEsol, crystals that were too anharmonic for this method or had imaginary modes came out at 0.3 to 4 times the measured value."}, "notes": ["The crystal is taken as perfectly ordered, and any mixing of its elements on one kind of site, as in a solid solution, would usually lower the conductivity, and greatly if their masses differ widely.", "Wavevectors q are in the reciprocal axes of the conventional cell.", "The remaining notes are on the crystal's structure and ground state.", "The gap of a halide in r²SCAN is typically 25 to 35% too narrow, by our tests."], "caution": "Some of these results are doubtful; see the notes after them.", "structure": {"origin_choice": 2, "cell": {"a": 8.701, "c": 6.255}, "sites": [["Ba", "8g", 0.25, 0.0037, 0.0441], ["O", "2a", 0.75, 0.25, 0.75], ["F", "4d", 0.25, 0.25, 0.2851], ["F", "8f", 0.5276, 0.4724, 0.25]], "relaxed_in": "r²SCAN", "starting_structure": "a calculated one from the Materials Project"}, "values": {"conductivity_W_per_m_K": null}, "ground_state": {"method": "r²SCAN", "program": "dft", "energy_above_hull_meV_per_atom": 25, "magnetic_order": "none"}, "notes_on_the_results": {"notes": ["The conductivity isn't settled, since in displacements as large as thermal motion's at 600 K the cubic forces are 32.4% of the harmonic ones, and we trust force constants of the lattice at rest only up to 30%. Its phonons' widths are on average 7.9% of their frequencies. The fitted force constants give no imaginary phonon.", "The solution itself came to 2.10 W/(m K), as a mean over directions. That and the figures below may be far off, and count as no values. In our tests, crystals that were too anharmonic mostly came out at 0.4 to 0.9 times their measured conductivities, but CuI at 4 times. The force constants were fitted to the forces in 62 randomly displaced supercells, with Born charges found by perturbation theory with r²SCAN.", "By direction, the solution came to 2.21 W/(m K) in the plane of a and b, and 1.88 along c.", "The heat capacity is 1.89 MJ/(m³ K). In displacements as large as classical thermal motion's, the cubic forces are 32% of the harmonic ones. The strongest bonds set that figure, which says little of a loosely held atom. Over all the modes, most of which carry little heat, the phonons' widths are on average 7.9% of their frequencies. Four-phonon collisions make 11% of the scattering of those that carry the heat.", "Half of the heat is carried by phonons below 38 cm⁻¹, and nine tenths below 88, in a spectrum that reaches 400. Half is carried by free paths of over 24 nm, in modes that hold 0.82% of the heat capacity. Half is carried by phonons that are faster than 2.0 km/s, and half by those that live longer than 9.1 ps. These medians follow whichever modes still carry the heat, so more scattering can raise them.", "By frequency, in steps of 20 cm⁻¹ from zero, the shares of the heat are 19, 33, 23, 11, 7 and 2%, with 4% above 120. By branch, counted from the lowest at each wavevector, the first 6 carry 29, 21, 21, 5, 2 and 3%, and the other 60 together 19%.", "These are the 8 modes with the largest shares of the heat on this mesh of 225 wavevectors, each with its number of equivalent wavevectors, its frequency, speed and lifetime, and their joint share: branch 1 at q = (1/5, 0, 0), ×4, 15 cm⁻¹, 1.9 km/s, 87 ps, 6.0%; branch 3 at q = (1/5, 0, 0), ×4, 32 cm⁻¹, 4.0 km/s, 19 ps, 5.8%; branch 1 at q = (1/5, 0, 1/9), ×8, 19 cm⁻¹, 1.9 km/s, 44 ps, 4.5%; branch 2 at q = (1/5, 0, 1/9), ×8, 20 cm⁻¹, 1.9 km/s, 35 ps, 3.8%; branch 3 at q = (1/5, 0, 1/9), ×8, 41 cm⁻¹, 4.1 km/s, 7.3 ps, 3.5%; branch 3 at q = (0, 0, 1/9), ×2, 24 cm⁻¹, 4.0 km/s, 29 ps, 3.0%; branch 1 at q = (1/5, 1/5, 1/9), ×8, 24 cm⁻¹, 2.0 km/s, 24 ps, 2.5%; branch 3 at q = (1/5, 1/5, 0), ×4, 44 cm⁻¹, 3.9 km/s, 11 ps, 2.4%. The modes nearest Γ also stand for the longer waves that the mesh misses, so their shares, and those of the lowest frequencies, depend on the mesh.", "It would be 11% higher without four-phonon scattering, the same with one isotope of each element, and the same by relaxation times. Tunnelling between modes gives 18% of it, or 0.37 W/(m K), which is left out of the shares of the heat above. Our own correction for the longest sound waves, which phono3py's mesh samples poorly, gives 14% of the conductivity. In grains of 100 nm, whose walls scatter every phonon, it is 1.64 W/(m K), or 78% as much. That includes 0.37 W/(m K) of tunnelling, which was calculated again with the walls' scattering added to the modes' widths. Of the heat in those grains, tunnelling aside, half is carried below 44 cm⁻¹ and nine tenths below 97, and the lowest three branches carry 62%. With tunnelling, the conductivity within such a grain is 1.71 W/(m K) along a, 1.71 along b and 1.50 along c. Tunnelling isn't calculated again for the mean values without four-phonon scattering and with one isotope of each element, but is held at 0.37 W/(m K).", "By the fitted force constants, the lowest optical mode at Γ is 62 cm⁻¹, moving the atoms mostly perpendicular to c, with 93% of its kinetic energy on Ba; and the lowest mode of the waves that double the cell, at X, is 36 cm⁻¹, moving the atoms mostly perpendicular to c, with 84% of its kinetic energy on Ba and 14% on F. Under 40 cm⁻¹ the fit can be off by tens of cm⁻¹, and can hide a weak instability. A mode can be low because its atoms are heavy, so these shares needn't show which atom is held most loosely.", "At 600 K its phonons are strongly damped. Heat then also shifts their frequencies, which is left out, and can change the value by a third or more.", "A separate calculation of its harmonic spectrum, by frozen waves, found no imaginary mode at its own wavevectors.", "The remaining notes are on the crystal's structure and ground state.", "Learned potentials relaxed some other structures of this formula and put them higher, and DFT didn't calculate them, so one may still be lower."]}, "run_times": {"this_property": ["Drawing of randomly displaced supercells: 1 s on 4 vCPUs (AMD EPYC).", "r²SCAN single point, 12 runs: from 10 s (66 atoms, 2 k-points) to 1.7 min (110 atoms, 2 k-points) on 4 vCPUs, summing to 7.6 min.", "r²SCAN single point, 47 runs: from 7 s (66 atoms, 4 k-points) to 41 s (110 atoms, 4 k-points) on 16 vCPUs, summing to 13 min.", "r²SCAN single point, 7 runs (110 atoms, 4 k-points): 3 s each on one H100 GPU, summing to 21 s.", "r²SCAN DFPT permittivity and Born charges with their ground state (22 atoms, 24 k-points, further k-points of its own for the field's response): 76 s on 4 vCPUs (Intel Xeon Platinum 8488C).", "phono3py and FourPhonon, phonon Boltzmann transport with three-phonon scattering and randomly sampled four-phonon processes, after a fit of force constants to given forces (22 atoms, 225 three-phonon q-points): 2.2 min on 16 vCPUs (Intel Xeon).", "Together these used 4.6 vCPU-hours and 21 s of an H100."]}}